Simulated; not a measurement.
{"property": "XPS core-level shifts at a defect", "host": "4H-SiC", "formula": "SiC", "space_group": "P6_3mc", "defect": "C on a site of Si next to an interstitial H", "symbol": "C_Si–H_i(-1)", "charge": -1, "series": ["Core-level shifts of the host's atoms around an interstitial guest next to C on a site of Si in 4H-SiC"], "method": "Every value is calculated by DFT, and not measured, in the plane-wave PAW program VASP 6.6.1. The cell has 160 sites, on a lattice from r²SCAN in our DFT code, with one mean-value k-point, a cutoff of 410 eV and the PAW files C, H and Si_GW. The start is the lowest state of this charge in an earlier search of many sites, shapes and spins, in r²SCAN and HSE06. Its relaxation is in the meta-GGA r²SCAN, as a closed shell. That state's bonds, charges and core levels are used to choose at most three atoms, within 5.5 Å of the defect. On that structure, r²SCAN, the screened hybrid HSE06 and the GGA PBEsol give each one's binding energy as the difference of two total energies (ΔSCF), without and with a whole core hole. Its electron leaves the cell, the valence electrons relax, and the atoms and the other core electrons are held. The hole has no spin, and there is no spin–orbit coupling. Such an energy holds a constant of the PAW file, so only its shift is given, from a reference in the same supercell. Our own code aligns each cell with the perfect one by its far atoms' core levels, and takes out the potential of a charged defect's images, as Kumagai and Oba's point charges (Phys. Rev. B 89, 195205) in the crystal's calculated static permittivity. Bader charges are from critic2, with the smooth valence density summed in the whole density's basins, so they can differ from all-electron ones. The warm-ups start from neutral atoms' density, which in a charged cell draws a harmless warning from VASP's mixer (BRMIX).", "definitions": "A positive shift is to a higher binding energy. It's that between two peaks of one sample, with one Fermi level, in the limit of few defects. A defect that moves the Fermi level also moves all the peaks together, which isn't counted. A charged defect's own potential is counted, with no screening by free carriers or by a nearby defect of the other sign. The initial-state part is from the Kohn–Sham core level in the ground state, and the screening part is the rest, which is negative where the electrons screen the hole better than at the reference. The final state is the one that an SCF with a closed shell reached, and there are no satellites, widths or intensities. Few atoms lie beside a dilute defect, so a shift doesn't show that its peak could be seen. A small v is a vacancy.", "lab_check": "This method missed its lab check, whose mark was a mean miss of 25%. On 36 shifts of a host's atom with one or two known bonds changed, r²SCAN's mean miss was 0.63 eV, or 56% of the measured shifts' mean size (59% in HSE06 and 52% in PBEsol). Of the 34 that were measured at 0.3 eV or more, it gave 33 the right sign and 1 almost no shift, but it gave the smaller shift of Si–H in silicon the wrong sign. All are lines of O, C, Si, Ge or As, so no metal's line was checked, and none was measured at a lone defect in a bulk crystal. They are of the same bond at a surface, at an interface or in a film, where its strain, screening and charge differ. Our shift was too large in 13 of the 14 where our defect was charged (mostly O–H), and too small in 15 of the 22 where it was neutral. On 6 shifts between two forms of a guest, mostly in heavily doped or implanted samples, r²SCAN's mean miss was 2.55 eV (89%), with every sign right. Most of that miss is from two shifts in SiO₂ between forms of opposite charge, which it made about 2.5 times too large.", "known_error": "In our tests in r²SCAN, a cell about twice as large moved 35 shifts at 16 charged defects by a mean 0.02 eV (1.5% of their mean size) and at most 0.08, and 12 shifts at 6 neutral ones by a mean 0.04 eV (6%) and at most 0.15, at a deep defect in silicon. A cutoff of 600 eV with harder PAW files for the light elements moved 20 shifts by a mean 0.01 eV (0.7%). Like atoms' core levels in the perfect cells differ by up to 0.04 eV, and mostly by under 0.01, so a shift of under 0.1 eV means little. Searching 61 defects again, with three times the random moves, found a lower state at 7 of their 183 stable charges (4%).", "notes": ["H has no core level.", "In our tests on a few gas molecules, the frozen core of this PAW file for Si made Si 2p shifts about 10% larger than all-electron ΔSCF's in PySCF with bonds to F or Cl, and about 20% with bonds to O."], "lines": [{"line": "C 1s", "atom": "C1", "which": "a C that is bonded to H, and is part of the defect itself, on no site of C's own or sharing one", "neighbours_in_r²SCAN": "1 H at 1.11 Å and 3 C at 1.62 to 1.63 Å", "Bader_charge_in_r²SCAN_e": -0.15, "against": "the mean line of C's sites in the perfect crystal", "shift_eV": {"r²SCAN": 1.14, "HSE06": 1.12, "PBEsol": 1.08}, "agreement_between_methods": "The three methods agree on the sign. They span 0.06 eV, or 5% of their mean size.", "parts_in_r²SCAN_eV": {"initial_state": 1.14, "screening": 0.0}, "alignment_and_images_included_in_r²SCAN_eV": -0.4, "reference_sites_in_r²SCAN": [{"share": 0.5, "neighbours": "4 Si at 1.88 to 1.90 Å", "Bader_charge_e": -2.73, "shift_from_the_mean_eV": -0.03}, {"share": 0.5, "neighbours": "4 Si at 1.89 Å", "Bader_charge_e": -2.73, "shift_from_the_mean_eV": 0.03}]}, {"line": "C 1s", "atom": "C3", "which": "of the C at and around the defect, the one with the largest initial-state shift, which is on or near a site of its own, 1.6 Å from the nearest part of the defect", "neighbours_in_r²SCAN": "3 Si at 1.78 Å", "Bader_charge_in_r²SCAN_e": -2.57, "against": "the line of C on the same kind of site in the perfect crystal", "shift_eV": {"r²SCAN": -2.21, "HSE06": -2.28, "PBEsol": -2.04}, "shift_from_the_mean_line_of_all_its_sites_eV": {"r²SCAN": -2.23, "HSE06": -2.3, "PBEsol": -2.06}, "agreement_between_methods": "The three methods agree on the sign. They span 0.24 eV, or 11% of their mean size.", "parts_in_r²SCAN_eV": {"initial_state": -1.99, "screening": -0.22}, "alignment_and_images_included_in_r²SCAN_eV": -0.39, "reference_sites_in_r²SCAN": [{"is_this_atom's": true, "share": 0.5, "neighbours": "4 Si at 1.88 to 1.90 Å", "Bader_charge_e": -2.73, "shift_from_the_mean_eV": -0.03}, {"share": 0.5, "neighbours": "4 Si at 1.89 Å", "Bader_charge_e": -2.73, "shift_from_the_mean_eV": 0.03}]}, {"line": "Si 2p", "atom": "Si8", "which": "of the Si at and around the defect, the one with the largest initial-state shift, which is on or near a site of its own, 2.6 Å from the nearest part of the defect", "neighbours_in_r²SCAN": "4 C at 1.78 to 1.92 Å", "Bader_charge_in_r²SCAN_e": 2.75, "against": "the line of Si on the same kind of site in the perfect crystal", "shift_eV": {"r²SCAN": -0.96, "HSE06": -0.97, "PBEsol": -0.91}, "shift_from_the_mean_line_of_all_its_sites_eV": {"r²SCAN": -0.95, "HSE06": -0.96, "PBEsol": -0.89}, "agreement_between_methods": "The three methods agree on the sign. They span 0.06 eV, or 6% of their mean size.", "parts_in_r²SCAN_eV": {"initial_state": -0.94, "screening": -0.02}, "alignment_and_images_included_in_r²SCAN_eV": -0.38, "reference_sites_in_r²SCAN": [{"share": 0.5, "neighbours": "4 C at 1.88 to 1.89 Å", "Bader_charge_e": 2.74, "shift_from_the_mean_eV": -0.02}, {"is_this_atom's": true, "share": 0.5, "neighbours": "4 C at 1.89 to 1.90 Å", "Bader_charge_e": 2.73, "shift_from_the_mean_eV": 0.02}]}], "structure_in_r²SCAN": {"shape": "One C lies 0.41 Å from a 4-fold site of Si, with 1 H at 1.11 Å and 3 C at 1.62 to 1.63 Å. One H lies between the sites, with 1 C at 1.11 Å. Those two atoms are 1.11 Å apart. The site of Si that holds C is of kind 1 of 2, which has 4 C at 1.88 to 1.89 Å in the perfect crystal.", "largest_force_eV_per_Å": 0.01, "triplet_above_the_closed_shell_at_this_structure_and_k_point_eV": 1.49, "nearest_and_most_shifted_atoms": {"columns": "atom, x, y and z (Å from the defect's middle), Bader charge (e), and initial-state shift (eV; C 1s and Si 2p) from its own site in the perfect crystal, or for one of the defect's own atoms from its reference", "rows": ["C1 -0.451 0.263 0.187 -0.15 +1.14", "H2 0.451 -0.263 -0.187 +0.22 –", "C3 1.738 -1.000 -0.714 -2.57 -1.99", "C4 -0.212 1.728 -0.475 -2.04 +0.23", "C5 -1.610 -0.676 -0.477 -2.04 +0.25", "C6 -0.218 0.129 1.799 -2.04 +0.25", "Si7 1.486 -2.609 0.011 +2.76 -0.87", "Si8 1.495 -0.860 -2.470 +2.75 -0.94", "Si9 3.010 0.024 0.009 +2.76 -0.87", "Si10 -1.681 2.733 0.064 +2.74 -0.56", "Si11 -3.218 0.100 0.064 +2.74 -0.50", "Si12 -1.691 0.981 2.567 +2.73 -0.49", "C13 -0.082 0.051 -3.085 -2.73 -0.46", "Si14 -1.611 -2.524 0.053 +2.70 -0.27", "Si15 -0.125 -1.666 2.497 +2.69 -0.27", "Si16 1.389 2.663 0.053 +2.70 -0.25", "C17 3.006 -3.549 -0.577 -2.74 -0.60", "C18 4.589 -0.818 -0.577 -2.74 -0.59"]}, "primitive_cell_Å": ["3.0779 0.0000 0.0000", "-1.5390 2.6655 0.0000", "0.0000 0.0000 10.0772"], "supercell_matrix": [[0, 4, 0], [2, -1, -1], [-5, -2, 0]], "nearest_image_Å": 12.3}, "run_times": ["r²SCAN relaxation in VASP, with core levels and a triplet's single point (161 atoms): 509 s on 16 vCPUs (AMD EPYC).", "r²SCAN relaxation of the perfect cell in VASP, with core levels and Bader charges (160 atoms): 369 s on 16 vCPUs (AMD EPYC).", "r²SCAN single point in VASP, and its Bader charges in critic2, 2 runs (160 to 161 atoms): 228 to 264 s each on 16 vCPUs (AMD EPYC).", "r²SCAN single points without a core hole and with each, in VASP, from a semilocal warm-up, 3 runs (160 to 161 atoms): 379 to 752 s each on 16 vCPUs (AMD EPYC).", "HSE06 single point without a core hole, in VASP, from a semilocal warm-up, 2 runs (160 to 161 atoms): 651 to 688 s each on 16 vCPUs (AMD EPYC).", "HSE06 single point with a core hole, in VASP, from a semilocal warm-up, 7 runs (160 to 161 atoms): 397 to 755 s each on 16 vCPUs (AMD EPYC, Intel Xeon).", "PBEsol single points without a core hole and with each, in VASP, from a semilocal warm-up, 3 runs (160 to 161 atoms): 191 to 456 s each on 16 vCPUs (AMD EPYC).", "PBEsol single point without a core hole, in VASP, from a semilocal warm-up (160 atoms): 72 s on 16 vCPUs (AMD EPYC)."]}